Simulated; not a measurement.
{"formula": "Pr2Ru3Ge5", "space_group": "P4/mnc", "property": "core-level shift in X-ray photoemission", "of": {"line": "Pr 3d", "reference": "fcc praseodymium, in space group 225"}, "method": {"name": "r²SCAN without spin–orbit coupling, with a core electron lifted to the Fermi level on one atom in a supercell of 80 atoms, and the valence electrons relaxed (ΔSCF). Our own script subtracts the reference crystal's result", "program": "VASP 6.6.1", "known_error": "We have set no line of Pr against a measurement, and it may miss by more than other elements' did. In our tests on 43 lines of metals it missed the measured shifts by 0.3 eV on average, and Pd's and Pt's in intermetallics were about 0.6 too high."}, "notes": ["The 4f shell of Pr is frozen as in the trivalent ion, so it neither screens a hole nor couples to it. A real line is a multiplet, and lies several eV away if the ion has another valence.", "A positive shift is a higher binding energy than the reference's. The initial-state part is from the level's depth in the ground state, and the screening part is positive where the hole is screened less well than in the reference. Satellites, vibrations and surfaces are left out.", "The level's depth is from the crystal's own cell, and the screening part from two runs of the supercell with the same settings, with the hole and without. There the hole's atom is a species of its own, and the others may have softer PAW files.", "The reference was calculated at its structure as relaxed in r²SCAN.", "The remaining notes are on the crystal's structure and ground state.", "Pr is calculated as trivalent, with its 4f electrons held in the core, so their moment and levels are left out. Its PAW file is pslibrary's, regenerated with an added f projector that was set by agreement with VASP."], "values": {"binding_energy_shift_eV": 0.19, "initial_state_part_eV": -0.3, "screening_part_eV": 0.5, "counted_from": "the Fermi level", "reference_counted_from": "the Fermi level"}, "structure": {"cell": {"a": 11.076, "c": 5.923}, "sites": [["Pr", "8h", 0.0704, 0.2342, 0], ["Ru", "4d", 0, 0.5, 0.25], ["Ru", "8h", 0.3557, 0.6238, 0], ["Ge", "4e", 0, 0, 0.2661], ["Ge", "8g", 0.1745, 0.6745, 0.25], ["Ge", "8h", 0.18, 0.4727, 0]], "relaxed_in": "r²SCAN", "starting_structure": "a measured one from the Crystallography Open Database"}, "ground_state": {"method": "r²SCAN", "program": "our DFT code", "energy_above_hull_meV_per_atom": 0, "magnetic_order_without_4f_moments": "none"}, "notes_on_the_results": {"notes": ["Only the shift is given, since we have no measured line of the reference to set a scale."]}, "run_times": {"this_property": ["VASP, r²SCAN ground state with its core levels, 2 runs: 20 s (1 atom, 18×18×18 k-mesh) and 27 min (40 atoms, 160 k-points) on 16 vCPUs (Intel Xeon).", "VASP, r²SCAN ΔSCF core-level binding energy from a ground state and a core-hole run, 2 runs (3×3×3 k-mesh): 2.3 min (27 atoms) and 26 min (80 atoms) on 16 vCPUs.", "Together these used 15 vCPU-hours.", "Its runs, timed or not, include those on its reference."]}}